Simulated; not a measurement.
{"material": "amorphous Sb₃₂Se₆₃S₅", "nominal_atomic_percent": {"S": 5.0, "Sb": 32.0, "Se": 63.0}, "how_its_cells_were_made": "A learned potential (a NEP) cooled 6 melts of about 100 atoms (starting temperature 1200 K) at 0.7 K/ps, under 0.3 GPa, and another, PET-MAD, annealed them. VASP, in r²SCAN+rVV10 without spin, then relaxed each glass's atoms and volume at 0 K. The melts were cooled under a load, which was chosen to bring six trial glasses near their measured densities. So fast a quench leaves more disorder than a real glass has, and the composition may really crystallise or unmix.", "cell": "Number 4 of 6. One cell's values scatter about the glass's.", "atoms_in_the_cell": {"S": 5, "Sb": 32, "Se": 63}, "structure": {"method": "A learned potential's quench, last relaxed in r²SCAN+rVV10 by our DFT code.", "cubic_cell_side_angstrom": 14.298, "positions_angstrom": {"S": [[6.91, 9.82, 7.41], [12.04, 7.45, 2.05], [11.85, 10.14, 4.93], [0.7, 8.16, 4.56], [12.42, 13.44, 4.1]], "Sb": [[3.68, 10.05, 12.99], [3.07, 9.65, 9.07], [8.88, 3.43, 5.74], [12.34, 1.32, 5.39], [2.17, 1.43, 9.03], [13.09, 2.81, 12.93], [13.66, 12.15, 5.84], [2.45, 8.1, 2.73], [9.96, 9.93, 11.24], [2.92, 14.05, 4.81], [3.63, 4.35, 13.62], [10.79, 2.85, 2.14], [7.6, 4.99, 2.1], [13.77, 8.67, 10.1], [10.07, 6.15, 12.11], [10.29, 11.53, 3.54], [5.55, 5.53, 5.63], [10.31, 8.78, 0.64], [13.42, 9.66, 2.82], [9.67, 0.1, 10.34], [14.03, 0.47, 1.65], [5.2, 10.22, 5.57], [4.9, 1.86, 1.87], [5.76, 13.44, 7.24], [8.85, 7.48, 5.02], [13.1, 12.22, 9.98], [5.93, 10.96, 1.45], [5.05, 7.0, 10.49], [14.12, 5.75, 4.39], [1.69, 6.02, 7.78], [1.8, 14.28, 12.69], [13.7, 6.62, 0.3]], "Se": [[11.77, 4.59, 0.09], [6.56, 3.47, 4.26], [4.05, 8.02, 7.26], [8.41, 11.62, 9.73], [0.33, 4.74, 11.96], [11.79, 11.35, 1.35], [10.18, 2.37, 11.71], [3.66, 11.76, 7.06], [6.44, 12.58, 4.87], [3.51, 3.28, 10.37], [11.16, 3.68, 7.18], [11.47, 13.17, 11.78], [3.89, 4.74, 8.58], [5.61, 5.72, 12.74], [4.4, 1.21, 6.44], [13.2, 5.04, 10.1], [8.07, 3.4, 12.04], [0.77, 0.21, 6.27], [10.7, 5.81, 8.0], [1.03, 9.02, 0.75], [2.49, 12.3, 10.93], [11.63, 10.04, 9.17], [4.63, 1.95, 13.55], [2.53, 1.66, 3.03], [4.62, 12.34, 13.97], [13.34, 2.81, 3.57], [0.91, 11.89, 3.42], [6.78, 12.25, 11.3], [0.84, 2.35, 0.16], [7.75, 14.19, 12.2], [11.51, 7.37, 6.54], [5.59, 9.51, 11.25], [0.05, 3.99, 8.32], [9.79, 1.31, 4.38], [9.07, 12.65, 0.07], [4.98, 8.69, 0.59], [3.94, 14.03, 10.11], [7.65, 4.23, 9.87], [11.39, 13.2, 7.61], [8.82, 9.24, 2.82], [0.16, 12.89, 14.08], [8.82, 7.79, 10.36], [7.68, 5.81, 7.09], [8.32, 2.82, 0.94], [8.89, 10.21, 6.58], [0.99, 5.42, 2.1], [11.57, 0.82, 0.69], [9.39, 12.66, 6.44], [6.49, 2.49, 8.8], [0.63, 9.83, 8.03], [0.22, 0.85, 10.71], [11.9, 7.98, 12.5], [1.96, 4.76, 5.49], [8.03, 13.34, 1.96], [8.07, 1.43, 7.4], [6.33, 7.39, 4.02], [2.49, 7.5, 10.82], [14.19, 10.59, 11.8], [8.62, 6.84, 14.19], [9.84, 5.34, 3.7], [2.97, 10.68, 3.46], [4.55, 4.45, 1.84], [7.96, 10.61, 13.89]]}}, "density": {"method": "The volume that VASP's r²SCAN+rVV10 gave after the learned potential's quench.", "known_error": "It was about 4% under the measured density in 32 chalcogenide glasses and films.", "g_per_cm3": 5.13}, "thermal_conductivity": {"method": "Calculated by the harmonic theory of Allen and Feldman, in r²SCAN+rVV10 without spin, by our plane-wave PAW DFT code. That relaxed the cell's atoms again at its volume, to 0.003 eV/Å, and found its force constants by perturbation theory, at 300 eV and Γ. They were interpolated to 4×4×4 wavevectors. The long-ranged forces of the Born charges are left out in this cell, where the filled and empty levels at that k-point, which may be a defect's, lie within 0.5 eV, and the levels there are smeared by 0.05 eV. A mode's diffusivity sums its couplings to the others by the heat flux, and we gave that sum's delta function a Gaussian's standard deviation of 0.35 meV, which is four spacings of the lower half of the modes. The modes have Bose–Einstein statistics, and the structure is frozen at every temperature. Anharmonicity, the long free paths of sound waves, any electrons' heat and a film's interfaces are left out.", "known_error": "It usually reads low, and it failed its check on changes. For about 35 chalcogenide glasses and films at room temperature, it gave a median of about 0.75 of the measured value, and 0.6 to 1.15 for eight in ten. Most bulk selenides read about 0.7, as did Ge₂Sb₂Te₅, the best-measured film, while one laboratory's films and two Te-rich glasses mostly read high. It followed the changes among bulk Ge–Ga–Se glasses, but among like tellurides it did worse than assuming none. Other temperatures are unchecked, and many such glasses soften or crystallise below 600 K.", "at_300_k_w_per_m_k": 0.171, "along_x_y_and_z_at_300_k_w_per_m_k": [0.162, 0.183, 0.169], "by_temperature_w_per_m_k": {"100 K": 0.154, "150 K": 0.164, "200 K": 0.168, "250 K": 0.17, "300 K": 0.171, "400 K": 0.172, "500 K": 0.173, "600 K": 0.173}}, "run_times": ["r²SCAN+rVV10 relaxation, perturbation theory and Allen–Feldman sums in our DFT code (100 atoms): 1,005 s on 16 vCPUs (Intel Xeon)."]}